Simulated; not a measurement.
{"material": "amorphous Sb₂₇Ge₅Te₅₆S₁₂", "family": "infrared chalcogenide glasses", "design": {"base": "Te", "second": "S", "second_percent": 12, "third": "Ge", "third_percent": 5, "fourth": "Sb", "fourth_percent": 27}, "nominal_atomic_percent": {"Ge": 5.0, "S": 12.0, "Sb": 27.0, "Te": 56.0}, "method": "One cell of this glass, which learned potentials quenched from the melt and DFT then relaxed. One cell's values scatter about the glass's. The melts were cooled under a load, which was chosen to bring six trial glasses near their measured densities. So fast a quench leaves more disorder than a real glass has, and the composition may really crystallise or unmix. VASP then calculated the cells in r²SCAN+rVV10 at one k-point, without spin. A cell counts as relaxed if no force is over 0.15 eV/Å. A learned potential proposes how the ions follow a strain or a field, and directions in which it slides are pinned. That can leave one cell's modulus a fifth too high. The moduli are Voigt's averages, an upper bound. Neighbours are counted within 0.4 Å of the sum of their covalent radii but not across four-membered rings, and their means are over the atoms. The mean bond length averages each kind of bond's median. The formation energy is from the elements' crystals and molecules, whose runs had their own cutoff and k-meshes, with no correction. The electrons' responses are plain r²SCAN's. The spectrum is of independent electrons on a finer mesh, with the empty bands raised by HSE06's shift. Tauc's line is fitted where α is 100,000 to 400,000 per cm. The index is at 1550 nm, from that spectrum alone. The index leaves out the defects' absorption, below the Tauc gap or under 0.25 eV in r²SCAN. A nearly gapless cell's index can be a fifth from the others'.", "check_against_measurements": {"summary": "Against measurements on chalcogenide films and glasses, this method's mean error, and its root-mean-square error in a change, were: density 3% low and 4% (32 cases, and 1 with no value); Young's modulus 14% low and 20% (32 cases); index 7% high and 11% (18 cases); dielectric constant κ 4% high and 24% (8 cases, and 2 with no value); Tauc gap 22% low and 29% (27 cases). Over amorphous materials of all sorts, they were 1% high and 2% for 50 bond lengths, and 1% high and 13% for 53 coordination numbers. Between like materials the Tauc gap did no better than predicting no change. There were too few cases to judge dielectric constant κ. No formation energy or thermal conductivity was compared.", "properties": {"density": {"bar": "met", "least_change_taken_as_resolved": "10%"}, "Young's modulus": {"bar": "missed, with an error in a change of 20%, against a bar of 13% and 44% for predicting no change", "least_change_taken_as_resolved": "22%"}, "refractive index": {"bar": "missed, with an error in a change of 11%, against a bar of 3.5% and 22% for predicting no change", "least_change_taken_as_resolved": "13%"}, "mean bond length": {"bar": "missed, with an error in a change of 2.7% among films, against a bar of 2% and 22% for predicting no change", "least_change_taken_as_resolved": "4%"}, "mean coordination number": {"bar": "missed, with an error in a change of 13% (15% among films), against a bar of 10% and 69% for predicting no change", "least_change_taken_as_resolved": "17%"}}, "failed": {"Tauc gap, between like materials": "an error in a change of 29%, against a bar of 9% and 24% for predicting no change"}}, "atoms_in_the_cell": {"Ge": 5, "S": 12, "Sb": 28, "Te": 57}, "density_g_per_cm3": 5.561, "youngs_modulus_gpa": 20.554, "mean_coordination": 2.529, "mean_bond_length_angstrom": 2.771, "formation_energy_ev_per_atom": -0.014, "bulk_modulus_gpa": 18.994, "shear_modulus_gpa": 7.787, "failures": [], "structure_from_the_learned_potential": {"cubic_cell_side_angstrom": 14.873, "positions_angstrom": {"Ge": [[7.021, 8.716, 1.673], [14.197, 4.787, 0.454], [0.196, 2.672, 1.403], [13.754, 4.942, 12.855], [4.292, 10.751, 10.694]], "S": [[9.837, 12.075, 10.973], [6.122, 11.114, 12.029], [4.567, 12.116, 8.945], [2.527, 13.678, 14.79], [5.719, 8.8, 3.501], [0.534, 6.564, 1.074], [4.715, 6.582, 6.293], [9.215, 3.108, 2.606], [11.667, 3.951, 5.37], [12.777, 6.935, 13.007], [0.198, 5.034, 10.97], [11.683, 7.243, 5.379]], "Sb": [[3.355, 14.307, 2.186], [6.497, 2.924, 2.883], [13.41, 5.415, 4.451], [7.001, 8.719, 11.945], [9.325, 5.764, 7.302], [8.468, 1.326, 6.777], [13.399, 4.484, 9.158], [14.192, 7.999, 10.907], [3.712, 11.404, 14.649], [2.578, 5.515, 14.049], [7.142, 12.926, 2.959], [10.509, 9.673, 10.835], [13.472, 8.463, 6.948], [14.602, 8.481, 14.45], [10.36, 8.737, 3.811], [11.605, 2.42, 3.463], [9.554, 1.944, 0.414], [0.088, 12.573, 0.803], [14.123, 1.022, 12.5], [6.529, 6.55, 4.248], [13.26, 0.94, 7.436], [2.193, 12.43, 7.968], [5.238, 4.631, 7.608], [7.668, 3.345, 10.658], [13.393, 12.195, 9.087], [2.776, 7.924, 7.73], [7.713, 12.117, 9.711], [9.316, 12.871, 14.198]], "Te": [[14.75, 2.65, 3.963], [2.013, 7.992, 12.711], [3.088, 4.988, 9.395], [1.77, 2.351, 12.783], [9.884, 14.296, 1.738], [2.717, 14.733, 6.4], [11.474, 10.455, 7.545], [12.107, 8.524, 1.463], [9.88, 0.238, 12.53], [8.647, 10.708, 1.75], [14.586, 9.989, 4.723], [7.244, 5.936, 9.325], [2.488, 5.145, 3.355], [3.711, 2.72, 3.878], [8.013, 9.297, 9.201], [13.216, 10.444, 12.056], [5.384, 8.621, 14.546], [12.263, 11.359, 1.631], [3.822, 10.242, 6.336], [4.822, 4.867, 12.27], [2.149, 11.337, 12.056], [1.6, 10.148, 1.296], [1.07, 13.861, 10.387], [13.557, 0.78, 0.434], [4.315, 8.216, 10.203], [12.11, 13.413, 13.295], [10.648, 0.378, 5.252], [0.632, 9.66, 8.823], [9.05, 13.052, 7.274], [9.038, 4.563, 12.873], [7.905, 3.963, 5.594], [4.834, 14.787, 11.853], [0.179, 5.36, 6.966], [11.888, 6.949, 9.359], [0.813, 13.703, 3.273], [3.997, 1.953, 10.039], [6.408, 13.778, 0.042], [8.539, 6.63, 1.998], [6.636, 1.72, 0.038], [7.007, 11.904, 5.762], [14.232, 13.296, 6.54], [9.903, 2.71, 9.025], [9.435, 8.985, 13.342], [0.483, 1.535, 9.251], [4.469, 11.749, 2.866], [4.117, 6.41, 1.455], [11.704, 11.276, 4.577], [6.705, 5.036, 14.413], [11.892, 5.119, 1.476], [4.92, 0.951, 7.651], [12.092, 3.093, 12.19], [8.125, 8.05, 6.043], [2.661, 2.357, 0.589], [11.664, 14.477, 9.33], [2.168, 8.61, 4.776], [6.335, 0.595, 4.398], [7.349, 0.146, 10.833]]}}, "structure_relaxed_by_dft": {"cubic_cell_side_angstrom": 15.056, "positions_angstrom": {"Ge": [[7.131, 8.9, 1.63], [14.48, 4.927, 0.56], [0.248, 2.759, 1.491], [13.959, 5.089, 13.173], [4.268, 10.873, 10.836]], "S": [[9.884, 12.152, 11.093], [6.162, 11.151, 12.094], [4.541, 12.275, 9.121], [2.676, 13.934, 0.035], [5.869, 8.955, 3.503], [0.434, 6.817, 1.218], [4.727, 6.675, 6.095], [9.206, 3.254, 2.374], [11.853, 4.104, 5.374], [13.045, 7.125, 13.298], [0.307, 5.07, 11.38], [11.761, 7.372, 5.284]], "Sb": [[3.312, 14.53, 2.367], [6.793, 2.893, 2.44], [13.309, 5.72, 4.201], [7.019, 8.733, 12.092], [9.073, 5.757, 7.687], [8.561, 1.481, 6.88], [13.638, 4.399, 9.683], [14.466, 8.153, 11.011], [3.812, 11.663, 14.825], [2.618, 5.523, 14.426], [7.263, 13.252, 3.234], [10.598, 9.753, 10.929], [13.755, 8.508, 6.874], [14.799, 8.626, 14.628], [10.403, 8.98, 3.743], [11.895, 2.408, 3.607], [9.844, 1.971, 0.17], [0.14, 12.702, 0.797], [14.218, 1.093, 12.767], [6.62, 6.727, 4.283], [13.359, 0.891, 7.528], [2.25, 12.634, 7.992], [5.009, 4.34, 6.868], [7.662, 3.345, 10.87], [13.577, 12.352, 9.181], [2.838, 8.128, 7.75], [7.776, 12.145, 9.79], [9.567, 13.045, 14.377]], "Te": [[14.821, 2.521, 4.019], [2.085, 7.954, 13.014], [2.854, 4.888, 8.874], [1.937, 2.049, 13.078], [10.108, 14.6, 1.66], [2.88, 15.001, 6.537], [11.661, 10.36, 7.525], [12.251, 8.941, 1.442], [10.003, 0.209, 12.605], [8.702, 10.954, 1.773], [14.73, 10.077, 4.691], [6.762, 5.625, 9.364], [2.304, 5.203, 3.421], [3.825, 3.166, 4.45], [8.192, 9.189, 9.389], [13.419, 10.559, 12.147], [5.402, 8.73, 14.761], [12.506, 11.714, 1.692], [3.816, 10.343, 6.251], [4.785, 4.616, 12.754], [2.216, 11.454, 12.347], [1.729, 10.364, 1.308], [0.949, 13.97, 10.416], [13.716, 0.946, 0.492], [4.343, 8.36, 10.222], [12.392, 13.678, 13.284], [10.733, 0.437, 5.351], [0.614, 9.83, 8.868], [9.164, 13.165, 7.378], [9.083, 4.716, 12.991], [8.135, 4.059, 5.621], [4.824, 15.001, 12.025], [0.508, 4.622, 7.442], [12.247, 6.947, 9.54], [0.766, 13.72, 3.335], [4.056, 1.982, 10.253], [6.701, 13.93, 0.009], [8.652, 6.821, 1.85], [6.959, 1.613, 14.788], [6.95, 12.221, 5.954], [14.4, 13.441, 6.631], [9.961, 2.824, 9.248], [9.474, 9.107, 13.445], [0.5, 1.447, 9.291], [4.636, 12.031, 2.933], [4.07, 6.534, 1.613], [11.796, 11.366, 4.77], [6.826, 5.239, 14.637], [12.093, 5.26, 1.629], [5.08, 0.858, 7.919], [12.237, 3.268, 12.482], [8.25, 8.095, 6.168], [2.72, 2.377, 0.682], [11.792, 14.591, 9.436], [2.154, 8.726, 4.688], [6.498, 0.837, 4.426], [7.364, 14.989, 10.958]]}}, "run_times": ["melt and quench on a learned NEP in LAMMPS, and an anneal on PET-MAD-S 1.6, 6 runs (98 to 102 atoms): 839 to 1,278 s each on 4 vCPUs (AMD EPYC, Intel Xeon).", "r²SCAN+rVV10 relaxation in VASP, 6 runs (98 to 102 atoms): 740 to 1,997 s each on 16 vCPUs (AMD EPYC, Intel Xeon).", "r²SCAN response to a field in VASP, 2 runs (98 to 102 atoms): 2,715 to 3,715 s each on 16 vCPUs (Intel Xeon).", "r²SCAN+rVV10 force constants in VASP, 2 runs (98 to 102 atoms): 660 to 1,075 s each on 16 vCPUs (AMD EPYC).", "r²SCAN+rVV10 elastic constants in VASP, 6 runs (98 to 102 atoms): 1,217 to 2,057 s each on 16 vCPUs (AMD EPYC, Intel Xeon).", "HSE06 levels in VASP, 4 runs (98 to 102 atoms): 179 to 426 s each on 16 vCPUs (AMD EPYC, Intel Xeon).", "r²SCAN optical spectrum in VASP, 4 runs (98 to 102 atoms): 563 to 1,121 s each on 16 vCPUs (AMD EPYC, Intel Xeon).", "r²SCAN response to a field in VASP, with no result, 2 runs: 86 to 11,153 s each on 16 vCPUs (AMD EPYC, Intel Xeon)."]}